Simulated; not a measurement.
{"formula": "BaNi2Si2", "space_group": "Cmcm", "property": "electron–phonon coupling and superconductivity", "method": {"name": "Harmonic phonons and their coupling to the electrons by linear response in r²SCAN, without spin–orbit coupling, and then the isotropic Eliashberg equations, with an assumed μ* of 0.13, the conventional value (arXiv:cond-mat/9604124), which we take at the phonons' root mean square energy", "program": "dft", "known_error": "In our tests on 39 superconductors it gave 0.3 to 5.5 times the measured transition temperature, and typically 1.3 times, on 20 its λ was typically 1.5 times the value inferred from experiment, and a few metals that hardly superconduct, or don't, got transitions of up to 12 K."}, "notes": ["The mesh of phonons stands for a supercell 11 Å wide. The electrons' smearing of 0.4 eV, with which the phonons were calculated, can hide a weak charge-density wave. For the sums over the Fermi surface, the phonons and their coupling were interpolated onto a much denser mesh.", "A transition temperature of zero means that none was found down to 0.1 K."], "caution": "Some of these results are doubtful; see the notes after them.", "values": {"electron_phonon_coupling_lambda": 0.21, "lambda_by_the_element_that_moves": {"Ba": 0.05, "Ni": 0.09, "Si": 0.07}, "three_lowest_branches_share_of_lambda_percent": 14, "most_strongly_coupled_share_of_the_zone_that_gives_half_of_lambda_percent": 39, "superconducting_temperature_K": 0.0, "superconducting_temperature_at_other_mu_star_K": {"0.10": 0, "0.16": 0}, "superconducting_temperature_anisotropic_K": 0.0, "sommerfeld_coefficient_with_phonon_enhancement_mJ_per_K2_per_mol_of_formula_units": 4.5, "states_of_both_spins_at_fermi_level_per_eV_per_atom": 0.32, "plasma_energy_eV": 3.2, "root_mean_square_fermi_speed_1e6_m_per_s": 0.49, "coupling_weighted_logarithmic_mean_phonon_energy_meV": 18, "coupling_weighted_root_mean_square_phonon_energy_meV": 25, "lambda_times_mean_square_phonon_energy_meV2": 130, "phonon_energy_below_which_half_of_lambda_lies_meV": 19, "highest_phonon_energy_meV": 52}, "structure": {"cell": {"a": 6.45, "b": 5.326, "c": 11.484}, "sites": [["Ba", "4c", 0, 0.2029, 0.25], ["Ni", "8e", 0.204, 0, 0], ["Si", "8f", 0, 0.3113, 0.565]], "relaxed_in": "r²SCAN", "starting_structure": "a measured one from the Crystallography Open Database"}, "ground_state": {"method": "r²SCAN", "program": "dft", "energy_above_hull_meV_per_atom": 0, "magnetic_order": "none"}, "notes_on_the_results": {"notes": ["With an eighth of the points on the mesh for the Fermi surface, λ comes out 1% higher. The full mesh's density of states is within 3% of the converged one. The phonons' own mesh wasn't refined. The phonons were calculated directly at none of the wavevectors that would double the primitive cell, so an instability there could be missed."]}, "run_times": {"this_property": ["r²SCAN single point, 2 runs (10 atoms): 9 s (48 k-points) and 25 s (512 k-points) on 4 vCPUs (AMD EPYC).", "r²SCAN relaxation (10 atoms, 216 k-points, 2 steps): 9 s on 16 vCPUs (AMD EPYC).", "r²SCAN DFPT electron–phonon coupling with its ground state, Boltzmann resistivity and Eliashberg equations (10 atoms, 243 k-points, 9-point q-mesh, 4,608-point fine k- and q-mesh): 61 min on 60 vCPUs (AMD EPYC).", "Together these used 61 vCPU-hours."]}}